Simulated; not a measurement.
{"material": "amorphous Al₀.₉Hf₀.₁O₁.₁₃N₀.₂₈ on Si", "family": "amorphous insulators on silicon, germanium and other cubic channels", "design": {"channel": "Si", "host": "Al", "guest": "Hf", "share": 0.1, "nitrogen": 0.2}, "what": "one cell of amorphous Al₀.₉Hf₀.₁O₁.₁₃N₀.₂₈", "formula": "Al46Hf5N14O58", "method": "Quenched from the melt with the learned potential PET-MAD, which also gave the vibrations, and relaxed with its cell in r²SCAN (our DFT code). The gap with vibrations is from one snapshot, so its difference from the gap at rest is noisy. A gap is at Γ. It passes over one filled level for every 20 anions, and up to as many empty ones that are spread over fewer than ten atoms. Our DFT code is version 0.2.0, and VASP is version 6.6.1, in our patched build r10. PET-MAD gives forces in two ways, as the gradient of its energy and by a quicker direct prediction, which needn't agree with it. This cell was quenched with the gradient, and the glasses in the method's own check against measurements with the direct forces. The optical permittivity is from r²SCAN in VASP.", "check_against_measurements": {"summary": "This method failed its check, against internal photoemission from one group on 12 channels and photoemission from seven groups on silicon. Between channels, a change in the insulator's conduction edge over the channel's valence edge was 0.68 eV off (root mean square), where 0.5 was allowed and predicting no change gives 0.70. A change of insulator was 0.69 eV off for electrons, against 0.64, and 0.87 for holes, against 0.92. Without silica, both were about twice as far off as predicting no change. Against internal photoemission, the conduction edges of insulators other than silica lay 0.5 eV too low on silicon, on average, and 0.5 eV too high on germanium. Barriers for holes were 0.7 eV too high on average, and Al₂O₃'s and HfO₂'s on silicon 0.9 to 2.3 eV too high. Nine of the alloy channels weren't compared, SiGe among them. The channel's gap, which the barrier for electrons subtracts, is unchecked, as are the density, the permittivity and the bonds.", "properties": {}}, "caveats": ["By our own rule, a cell is partly crystallised if its cations' strongest Bragg peak is over half a perfect crystal's. Glassy ones have 0.15 to 0.4 of it, and some lie between.", "The hybrid's gaps of these glasses can miss those of real films by about 2 eV either way. Silica's is 9.9 eV against a measured 8.9 (Afanas'ev and Stesmans, 2000)."], "quench_ps": 13.8, "partly_crystallised": false, "density_g_cm3": 3.876, "optical_permittivity_zz": 3.238, "gap_ev": {"r2scan": 3.829, "hse06": 4.713, "dielectric_dependent_pbe0": 5.962, "dielectric_dependent_pbe0_with_vibrations": 5.758}, "cations": {"Al": {"anions_around": 4.391, "median_bond_angstrom": 1.83}, "Hf": {"anions_around": 5.8, "median_bond_angstrom": 2.105}}, "largest_force_left_ev_angstrom": 0.024, "structure_from_learned_potential": {"lattice_angstrom": [[11.181, 0.0, 0.0], [0.0, 11.181, 0.0], [0.0, 0.0, 11.181]], "sites_fractional": [["Al", 0.3535, 0.6434, 0.8171], ["Al", 0.672, 0.457, 0.3671], ["O", 0.0298, 0.5465, 0.4892], ["Al", 0.4158, 0.4209, 0.6984], ["N", 0.5135, 0.4479, 0.3077], ["O", 0.7354, 0.1958, 0.6447], ["O", 0.8346, 0.6991, 0.5929], ["Al", 0.7531, 0.6928, 0.2579], ["Al", 0.8595, 0.4841, 0.8844], ["O", 0.1991, 0.6367, 0.8785], ["Al", 0.1077, 0.4579, 0.3774], ["O", 0.6751, 0.3825, 0.5103], ["Al", 0.3857, 0.1694, 0.8305], ["N", 0.1794, 0.7316, 0.1407], ["N", 0.8892, 0.335, 0.6044], ["N", 0.4249, 0.1374, 0.1478], ["Al", 0.0266, 0.4235, 0.6076], ["Al", 0.1455, 0.747, 0.9788], ["N", 0.654, 0.0426, 0.1565], ["Al", 0.4889, 0.273, 0.2582], ["O", 0.7019, 0.2187, 0.9522], ["O", 0.8597, 0.8036, 0.8172], ["O", 0.6745, 0.9703, 0.5263], ["O", 0.5044, 0.7416, 0.4674], ["Hf", 0.5138, 0.8595, 0.8123], ["Al", 0.6738, 0.5455, 0.0699], ["O", 0.8376, 0.0241, 0.9664], ["O", 0.8767, 0.3825, 0.0055], ["Al", 0.2807, 0.8687, 0.1412], ["O", 0.5707, 0.4487, 0.9966], ["O", 0.1337, 0.9388, 0.7552], ["Al", 0.802, 0.9534, 0.8271], ["Al", 0.8583, 0.1968, 0.9817], ["Hf", 0.8929, 0.3872, 0.1826], ["O", 0.5027, 0.9403, 0.3491], ["Al", 0.6178, 0.3394, 0.8811], ["O", 0.2517, 0.5223, 0.3493], ["O", 0.5332, 0.187, 0.3858], ["Al", 0.2635, 0.6209, 0.2205], ["Al", 0.8243, 0.7491, 0.967], ["O", 0.2218, 0.892, 0.9861], ["O", 0.6298, 0.2706, 0.1768], ["O", 0.7964, 0.3443, 0.3349], ["Al", 0.0296, 0.1201, 0.2053], ["O", 0.1527, 0.197, 0.1289], ["Al", 0.5438, 0.7685, 0.0455], ["O", 0.0134, 0.9649, 0.1829], ["Al", 0.1166, 0.2664, 0.8519], ["O", 0.2974, 0.7817, 0.51], ["O", 0.3617, 0.26, 0.7088], ["N", 0.343, 0.796, 0.7372], ["O", 0.6973, 0.6132, 0.3964], ["Hf", 0.9731, 0.7216, 0.4683], ["Al", 0.4059, 0.2215, 0.5603], ["O", 0.1184, 0.3456, 0.4886], ["Al", 0.1332, 0.1878, 0.4968], ["O", 0.0483, 0.1474, 0.6233], ["O", 0.3309, 0.2882, 0.3075], ["O", 0.0619, 0.7514, 0.6341], ["Al", 0.209, 0.8374, 0.6382], ["Al", 0.7414, 0.9418, 0.067], ["Al", 0.4191, 0.7228, 0.6033], ["O", 0.5635, 0.3678, 0.7301], ["Al", 0.1571, 0.36, 0.1094], ["O", 0.6525, 0.9876, 0.7783], ["Al", 0.2407, 0.9862, 0.8595], ["Al", 0.4878, 0.5943, 0.2344], ["O", 0.7519, 0.4034, 0.8099], ["O", 0.3988, 0.579, 0.6675], ["O", 0.9893, 0.7435, 0.0012], ["O", 0.9324, 0.9222, 0.5087], ["N", 0.6629, 0.8424, 0.9584], ["O", 0.7775, 0.5987, 0.9621], ["O", 0.7579, 0.8329, 0.3674], ["N", 0.9682, 0.5535, 0.7846], ["O", 0.0835, 0.8068, 0.357], ["N", 0.0643, 0.4305, 0.2222], ["O", 0.2905, 0.15, 0.4848], ["O", 0.8163, 0.8062, 0.1291], ["O", 0.1153, 0.3928, 0.9577], ["Hf", 0.0021, 0.7918, 0.1863], ["Al", 0.7142, 0.3644, 0.662], ["O", 0.403, 0.0112, 0.8304], ["Al", 0.2757, 0.132, 0.319], ["Al", 0.5809, 0.1728, 0.0559], ["Al", 0.9352, 0.7004, 0.7217], ["O", 0.9613, 0.2179, 0.851], ["O", 0.4892, 0.2365, 0.9294], ["Al", 0.3847, 0.8274, 0.3827], ["Al", 0.7961, 0.2731, 0.4772], ["O", 0.7891, 0.1236, 0.389], ["O", 0.463, 0.7103, 0.9203], ["O", 0.8876, 0.0284, 0.7166], ["O", 0.3125, 0.3454, 0.0691], ["O", 0.1556, 0.9551, 0.5392], ["O", 0.3734, 0.5576, 0.1201], ["O", 0.7625, 0.5151, 0.1965], ["O", 0.9122, 0.6744, 0.296], ["O", 0.1285, 0.3831, 0.7338], ["Al", 0.1135, 0.5052, 0.8416], ["Al", 0.6481, 0.0694, 0.6517], ["O", 0.3823, 0.7066, 0.2809], ["N", 0.6075, 0.67, 0.1571], ["Al", 0.9089, 0.1917, 0.6964], ["N", 0.2813, 0.9522, 0.2888], ["Al", 0.7445, 0.1677, 0.2349], ["O", 0.4407, 0.8759, 0.1078], ["Al", 0.2967, 0.1868, 0.0552], ["Al", 0.0269, 0.9862, 0.6348], ["Al", 0.5504, 0.048, 0.4478], ["Al", 0.8073, 0.9707, 0.4335], ["N", 0.8894, 0.1966, 0.1525], ["N", 0.1046, 0.1163, 0.3521], ["O", 0.3676, 0.4779, 0.8549], ["O", 0.4015, 0.3798, 0.5357], ["O", 0.5043, 0.0977, 0.5937], ["Al", 0.1403, 0.9525, 0.3815], ["N", 0.2346, 0.1543, 0.9004], ["Al", 0.4075, 0.4531, 0.0047], ["O", 0.58, 0.7682, 0.6734], ["Al", 0.3703, 0.4211, 0.3896], ["Al", 0.4969, 0.9963, 0.1976], ["Hf", 0.6744, 0.7521, 0.5145]]}, "structure_after_r2scan": {"lattice_angstrom": [[11.258, 0.036, -0.129], [0.036, 10.97, -0.04], [-0.129, -0.04, 11.304]], "sites_fractional": [["Al", 0.3509, 0.6471, 0.8178], ["Al", 0.661, 0.4528, 0.3803], ["O", 0.0342, 0.543, 0.4921], ["Al", 0.4155, 0.4244, 0.7029], ["N", 0.5108, 0.445, 0.3096], ["O", 0.7383, 0.194, 0.6754], ["O", 0.8342, 0.7012, 0.5898], ["Al", 0.7498, 0.692, 0.2566], ["Al", 0.8611, 0.4843, 0.8839], ["O", 0.197, 0.6399, 0.876], ["Al", 0.1098, 0.4523, 0.3796], ["O", 0.6739, 0.3697, 0.5131], ["Al", 0.3831, 0.176, 0.8418], ["N", 0.1786, 0.7269, 0.1401], ["N", 0.8885, 0.3321, 0.6027], ["N", 0.4316, 0.1391, 0.1363], ["Al", 0.0277, 0.4173, 0.6073], ["Al", 0.1437, 0.7465, 0.9809], ["N", 0.6551, 0.0441, 0.1523], ["Al", 0.4944, 0.2705, 0.2476], ["O", 0.6984, 0.2176, 0.9463], ["O", 0.8574, 0.8018, 0.8192], ["O", 0.679, 0.9762, 0.5231], ["O", 0.5037, 0.7433, 0.467], ["Hf", 0.52, 0.8595, 0.8132], ["Al", 0.6755, 0.5529, 0.0639], ["O", 0.8382, 0.0229, 0.9634], ["O", 0.8775, 0.3794, 0.0045], ["Al", 0.2803, 0.8661, 0.1442], ["O", 0.5713, 0.4589, 0.9904], ["O", 0.143, 0.9461, 0.7493], ["Al", 0.8056, 0.9548, 0.8225], ["Al", 0.8547, 0.1997, 0.9826], ["Hf", 0.8885, 0.3895, 0.1814], ["O", 0.4949, 0.9506, 0.3481], ["Al", 0.6187, 0.346, 0.8787], ["O", 0.2537, 0.5104, 0.3456], ["O", 0.5866, 0.18, 0.3488], ["Al", 0.2651, 0.6147, 0.2196], ["Al", 0.8263, 0.7502, 0.9668], ["O", 0.2231, 0.8907, 0.9873], ["O", 0.6289, 0.2841, 0.1609], ["O", 0.7891, 0.3561, 0.3323], ["Al", 0.0235, 0.1229, 0.2111], ["O", 0.1447, 0.1936, 0.1274], ["Al", 0.5398, 0.7709, 0.0457], ["O", 0.0142, 0.9584, 0.2123], ["Al", 0.1135, 0.2615, 0.853], ["O", 0.3021, 0.7877, 0.5132], ["O", 0.3579, 0.2624, 0.7179], ["N", 0.3452, 0.8029, 0.7389], ["O", 0.6944, 0.61, 0.3949], ["Hf", 0.9784, 0.7204, 0.4716], ["Al", 0.393, 0.2212, 0.5752], ["O", 0.1198, 0.3401, 0.4918], ["Al", 0.1292, 0.1788, 0.5035], ["O", 0.0451, 0.1444, 0.6264], ["O", 0.3491, 0.2663, 0.3199], ["O", 0.0584, 0.7596, 0.6398], ["Al", 0.2134, 0.8437, 0.6358], ["Al", 0.7415, 0.9443, 0.0636], ["Al", 0.4234, 0.7271, 0.6052], ["O", 0.5627, 0.3696, 0.7286], ["Al", 0.1492, 0.3593, 0.1069], ["O", 0.6556, 0.982, 0.7714], ["Al", 0.2502, 0.9803, 0.8585], ["Al", 0.4883, 0.5941, 0.2329], ["O", 0.7517, 0.4069, 0.8087], ["O", 0.397, 0.5823, 0.6703], ["O", 0.9894, 0.7432, 0.0042], ["O", 0.9335, 0.9169, 0.4965], ["N", 0.6583, 0.8426, 0.9595], ["O", 0.7768, 0.6004, 0.9561], ["O", 0.7421, 0.8375, 0.3607], ["N", 0.9674, 0.5535, 0.785], ["O", 0.0931, 0.7877, 0.3584], ["N", 0.0604, 0.4293, 0.2235], ["O", 0.2862, 0.1419, 0.4973], ["O", 0.8189, 0.8076, 0.1262], ["O", 0.1121, 0.3934, 0.9563], ["Hf", 0.0008, 0.7817, 0.19], ["Al", 0.7149, 0.3581, 0.6645], ["O", 0.4123, 0.0169, 0.8365], ["Al", 0.2704, 0.122, 0.3347], ["Al", 0.5809, 0.1765, 0.0492], ["Al", 0.932, 0.701, 0.721], ["O", 0.9592, 0.2145, 0.8518], ["O", 0.4852, 0.2559, 0.9325], ["Al", 0.3814, 0.8306, 0.3833], ["Al", 0.8068, 0.2793, 0.4693], ["O", 0.8064, 0.1285, 0.3918], ["O", 0.4615, 0.7118, 0.9201], ["O", 0.8904, 0.0187, 0.7105], ["O", 0.3052, 0.3457, 0.0755], ["O", 0.1475, 0.9534, 0.5307], ["O", 0.3764, 0.5552, 0.119], ["O", 0.7779, 0.533, 0.1814], ["O", 0.9056, 0.6814, 0.3053], ["O", 0.1266, 0.3792, 0.7352], ["Al", 0.113, 0.505, 0.8402], ["Al", 0.649, 0.0722, 0.6507], ["O", 0.3803, 0.7043, 0.2832], ["N", 0.6052, 0.6722, 0.1579], ["Al", 0.9063, 0.1877, 0.698], ["N", 0.2736, 0.9504, 0.2907], ["Al", 0.7297, 0.1745, 0.2418], ["O", 0.4377, 0.8753, 0.1125], ["Al", 0.2905, 0.1828, 0.0616], ["Al", 0.0267, 0.979, 0.6321], ["Al", 0.562, 0.0572, 0.4381], ["Al", 0.8076, 0.9712, 0.4271], ["N", 0.8809, 0.1951, 0.1564], ["N", 0.1032, 0.1216, 0.3544], ["O", 0.3642, 0.4783, 0.8554], ["O", 0.3993, 0.3772, 0.5395], ["O", 0.5141, 0.1164, 0.5764], ["Al", 0.1243, 0.9475, 0.3709], ["N", 0.235, 0.1519, 0.9045], ["Al", 0.4082, 0.4448, 0.0031], ["O", 0.5792, 0.7678, 0.6706], ["Al", 0.3742, 0.4126, 0.3916], ["Al", 0.5022, 0.9994, 0.1942], ["Hf", 0.6734, 0.7549, 0.51]]}, "run_times": ["r²SCAN and HSE06 on the channel's crystal in our DFT code (8 atoms): 26 s on 16 vCPUs (Intel Xeon).", "melt and quench of the insulator on the channel with PET-MAD, 10 runs (240 atoms): 1,121 to 1,527 s each on 16 vCPUs (AMD EPYC).", "r²SCAN relaxation of the stack in our DFT code, 10 runs (240 atoms): 83 to 247 s each on 16 vCPUs (AMD EPYC, Intel Xeon).", "melt, quench and vibrations of the glass with PET-MAD, on its energy's gradient, 6 runs (123 atoms): 5,003 to 5,101 s each on 4 vCPUs (AMD EPYC).", "r²SCAN relaxation of the glass in our DFT code, 6 runs (123 atoms): 143 to 293 s each on 16 vCPUs (AMD EPYC).", "levels of the glass in our DFT code, once with HSE06 and twice with dielectric-dependent PBE0, 6 runs (123 atoms): 198 to 424 s each on 16 vCPUs (AMD EPYC, Intel Xeon)."]}